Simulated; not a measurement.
{"material": "amorphous SiO₂/largely crystalline HfO₂ with an oxide layer of 75% Ga and 25% Y", "family": "dipole layers between amorphous silica and largely crystalline hafnia", "design": {"dopant": "Ga", "codopant": "Y", "share": 25}, "added_cations_1e14_per_cm2": {"Ga": 5.44, "Y": 1.81}, "method": "Learned potentials made this structure. NEP89 quenched the two films, and PET-MAD relaxed them, and then, with every mass set to 25 u, melted the middle of the stack at 5000 K, held it at 3200 K for 4.5 ps, cooled it to 1400 K in 9 ps and then to 100 K, and relaxed it. r²SCAN at 500 eV (PAW, Γ point, dipole correction) then relaxed it for up to 12 steps, towards 0.12 eV/Å. Atoms tagged 0 stayed where the potentials put them, and those tagged 2 moved as one body. The undoped stacks' and crystalline oxides' values were calculated beforehand in the DFT code, with the same PAW files. A threshold shift is the vacuum step of a blank, which is the same stack with a layer of HfO₂, less this stack's.", "check_against_measurements": "This method missed its check: for six elements, differences between mean shifts were 0.32 V off, where 0.25 was allowed and predicting no change gives 0.44. That supports a large change's direction, and not its size. The other quantities are unchecked. No measured shift was compared for Ga. Measured with Y alone, in other stacks: −0.14 V for 0.1 nm of its oxide, and −0.22 V for 0.7 nm (Zheng et al., IEEE Transactions on Electron Devices, 2022).", "limits": "There is no silicon channel, gate metal or fixed charge, and the layer was put at the interface by hand. The potentials have no explicit long-range electrostatics. PET-MAD's energies favour large dipoles more than r²SCAN's do, so it probably exaggerates differences between layers. The slab's free faces can set its gap. The melt's height is fixed by an assumed volume for each oxide, which the added thickness mostly repeats.", "note": "This is one small glass. Its step scatters from glass to glass by 0.6 to 1.2 V, depending on the layer, so only the mean of many is a prediction. A state's shares are as the DFT code divides it among the atoms, and another division would give other shares.", "zero_of_the_shifts": "The blank only adds HfO₂ to HfO₂, which should shift nothing, yet its vacuum step lies 0.26 ± 0.05 V from that of the stack with no layer, for an unknown cause. So the zero of these shifts is unsure by about that much, and those from the blank were mostly more negative than the measured ones. This layer's mean shift is negative from the blank and positive from the stack with no layer, so the calculation doesn't show which way it moves a threshold.", "threshold_shift_of_all_cells_V": {"mean": -0.03, "standard_error": 0.063, "cells": 128, "mean_from_the_stack_with_no_layer": 0.234}, "r2SCAN": {"vacuum_step_hafnia_less_silica_eV": -0.916, "slab_gap_eV": 4.177, "highest_filled_state_shares": {"O": 0.95, "Si": 0.01, "Hf": 0.02, "Ga": 0.01, "Y": 0.01}, "lowest_empty_state_shares": {"O": 0.39, "Si": 0.0, "Hf": 0.6, "Ga": 0.0, "Y": 0.0}, "threshold_shift_V": -0.082, "largest_force_left_eV_per_angstrom": 0.088, "dopants": {"Ga": {"effective_coordination_number": 4.36, "oxygen_bond_angstrom": 1.875, "share_of_its_oxygens_on_Si": 0.18, "share_of_its_oxygens_on_Hf": 0.82}, "Y": {"effective_coordination_number": 5.06, "oxygen_bond_angstrom": 2.247, "share_of_its_oxygens_on_Si": 0.44, "share_of_its_oxygens_on_Hf": 0.44}}, "Si_O_Si_bridges": 42, "oxygens_on_one_Si": 11, "O_O_bonds": 0}, "structure_from_the_learned_potentials": {"cell_angstrom": [10.5, 10.5, 29.0], "elements": "O O Si Si Si Si O Si O O O Si O O O O O O O O Si Si Si Si O O O O O O O Si O O O O O O Si O Si O O O Si Si Si Si O O Si Si Si O O O Si O O O O O O Si Si Si O O O O O O Hf O O O Hf O Hf O O Hf Hf O Hf O O O O Hf O Hf Hf O O O O O O O O O O O O O O O O Hf O O Hf Hf O Hf O O O O Hf Hf Hf O Hf Hf Hf Hf O O O O O O Hf O O O O Hf Hf O O Hf O Ga Ga O O O O O Ga O Ga O O O Ga Y O Ga Y O", "tags": "01000011111001110101001001000010001001101101101111101111101100010011000011211122222122212221112211222121211111121222211212121221121122211211212111111111111111111111", "positions_angstrom": [[1.488, 1.186, 7.106], [3.595, 1.302, 10.287], [5.208, 3.607, 6.45], [2.001, 6.512, 8.671], [0.108, 1.765, 7.8], [2.524, 10.424, 6.88], [10.422, 4.562, 13.768], [7.471, 8.288, 14.95], [4.481, 3.2, 11.885], [4.945, 9.623, 10.257], [6.394, 1.479, 10.647], [10.142, 4.735, 8.1], [2.964, 9.984, 8.399], [8.746, 2.199, 10.246], [1.887, 8.041, 12.592], [6.436, 7.228, 14.286], [0.076, 7.246, 5.306], [7.807, 7.058, 10.074], [6.92, 10.474, 6.318], [6.538, 9.476, 15.687], [5.449, 0.636, 6.652], [6.545, 5.991, 6.591], [4.417, 4.814, 11.836], [3.738, 6.014, 6.315], [5.057, 3.62, 8.066], [6.922, 4.188, 10.244], [7.717, 6.801, 5.836], [5.443, 2.107, 5.973], [2.614, 6.814, 5.482], [1.752, 9.341, 5.948], [2.342, 7.12, 10.109], [5.653, 4.68, 9.129], [9.348, 0.839, 7.291], [1.266, 7.563, 7.674], [9.685, 8.806, 10.565], [9.539, 5.99, 7.28], [3.376, 6.123, 7.9], [4.246, 8.139, 16.167], [10.276, 4.79, 12.184], [9.103, 8.836, 6.421], [5.976, 10.467, 11.206], [0.499, 1.706, 9.369], [10.342, 3.314, 7.32], [0.257, 3.414, 11.452], [7.453, 2.596, 11.114], [9.23, 7.217, 6.235], [3.912, 1.67, 11.874], [6.264, 5.614, 14.28], [4.642, 5.211, 10.243], [9.124, 4.711, 9.327], [10.262, 2.014, 10.77], [4.172, 0.146, 9.277], [2.032, 6.746, 11.658], [7.852, 2.734, 12.631], [8.736, 5.223, 11.803], [0.556, 6.078, 11.648], [8.17, 5.507, 10.334], [7.96, 9.428, 8.515], [10.476, 0.863, 11.898], [7.277, 9.514, 11.16], [6.523, 4.466, 6.024], [3.907, 4.44, 5.887], [3.986, 0.092, 6.132], [8.204, 8.723, 10.015], [1.427, 7.761, 6.058], [8.323, 10.082, 7.089], [9.399, 10.146, 16.499], [3.034, 5.575, 12.183], [5.176, 6.732, 6.124], [1.083, 5.178, 8.711], [6.45, 5.825, 8.242], [5.37, 0.556, 8.272], [7.257, 1.308, 19.532], [2.176, 5.83, 19.871], [7.433, 4.249, 21.872], [7.603, 2.885, 18.283], [5.187, 9.311, 17.566], [0.429, 6.232, 17.584], [7.434, 8.03, 23.25], [0.439, 6.783, 21.669], [3.934, 4.255, 21.881], [5.684, 5.366, 22.155], [3.932, 8.033, 23.256], [9.2, 5.624, 20.091], [5.684, 0.122, 22.163], [0.434, 4.254, 21.881], [9.184, 1.484, 23.643], [0.283, 7.416, 15.162], [2.183, 1.489, 23.65], [3.934, 2.785, 23.274], [5.684, 1.486, 23.641], [0.664, 5.4, 15.595], [7.53, 6.749, 19.459], [2.19, 0.334, 20.012], [2.184, 9.181, 23.687], [2.184, 3.934, 23.694], [9.188, 0.763, 19.955], [2.551, 6.208, 15.154], [9.18, 3.929, 23.692], [0.437, 9.508, 21.871], [3.926, 1.536, 21.688], [3.457, 8.516, 18.736], [2.182, 6.739, 23.634], [7.678, 1.914, 15.517], [7.432, 1.531, 21.686], [0.034, 3.551, 18.796], [5.884, 7.864, 18.877], [7.486, 5.35, 18.052], [2.273, 2.836, 19.792], [8.71, 3.201, 14.556], [8.442, 8.928, 13.838], [3.922, 6.784, 21.67], [10.05, 8.22, 16.926], [0.436, 8.031, 23.255], [5.686, 9.177, 23.682], [2.184, 0.127, 22.168], [7.434, 9.504, 21.864], [1.016, 1.024, 17.745], [1.802, 4.054, 16.508], [3.932, 9.508, 21.871], [0.288, 6.858, 19.521], [0.434, 2.784, 23.275], [3.948, 1.587, 19.502], [9.185, 6.734, 23.623], [0.508, 1.723, 19.531], [9.184, 5.365, 22.155], [2.183, 5.371, 22.159], [4.074, 6.906, 19.554], [3.876, 0.312, 17.86], [5.687, 3.931, 23.693], [5.553, 5.351, 12.818], [0.75, 8.642, 18.912], [5.682, 6.737, 23.621], [0.436, 1.536, 21.688], [7.434, 2.782, 23.271], [4.058, 3.143, 18.054], [5.564, 0.237, 20.091], [9.182, 9.174, 23.68], [3.975, 5.66, 17.941], [5.827, 4.088, 18.45], [9.185, 0.121, 22.164], [5.67, 5.49, 19.996], [7.432, 6.778, 21.667], [2.289, 4.239, 18.335], [2.664, 1.709, 12.843], [8.988, 4.122, 17.919], [7.695, 0.323, 16.285], [4.999, 0.513, 12.42], [8.984, 7.828, 18.774], [1.46, 9.35, 16.575], [7.616, 4.815, 14.389], [9.507, 4.232, 16.185], [4.068, 6.275, 16.148], [5.706, 2.732, 19.877], [1.03, 1.317, 13.386], [1.013, 10.154, 14.193], [5.361, 5.174, 15.566], [6.827, 0.161, 17.911], [0.472, 0.51, 16.006], [10.186, 9.047, 12.659], [0.051, 1.96, 14.802], [2.107, 9.827, 18.32], [2.338, 8.383, 14.812], [8.284, 7.636, 16.187]]}, "structure_after_r2SCAN": {"cell_angstrom": [10.5, 10.5, 29.0], "elements": "O O Si Si Si Si O Si O O O Si O O O O O O O O Si Si Si Si O O O O O O O Si O O O O O O Si O Si O O O Si Si Si Si O O Si Si Si O O O Si O O O O O O Si Si Si O O O O O O Hf O O O Hf O Hf O O Hf Hf O Hf O O O O Hf O Hf Hf O O O O O O O O O O O O O O O O Hf O O Hf Hf O Hf O O O O Hf Hf Hf O Hf Hf Hf Hf O O O O O O Hf O O O O Hf Hf O O Hf O Ga Ga O O O O O Ga O Ga O O O Ga Y O Ga Y O", "tags": "01000011111001110101001001000010001001101101101111101111101100010011000011211122222122212221112211222121211111121222211212121221121122211211212111111111111111111111", "positions_angstrom": [[1.488, 1.186, 7.106], [3.578, 1.295, 10.274], [5.208, 3.607, 6.45], [2.001, 6.512, 8.671], [0.108, 1.765, 7.8], [2.524, 10.424, 6.88], [10.327, 4.566, 13.718], [7.288, 8.302, 14.876], [4.372, 3.19, 11.884], [4.941, 9.628, 10.259], [6.366, 1.496, 10.607], [10.142, 4.735, 8.1], [2.964, 9.984, 8.399], [8.712, 2.216, 10.148], [1.843, 8.053, 12.571], [6.274, 7.224, 14.219], [0.076, 7.246, 5.306], [7.757, 7.078, 10.044], [6.92, 10.474, 6.318], [6.348, 9.487, 15.59], [5.449, 0.636, 6.652], [6.545, 5.991, 6.591], [4.339, 4.797, 11.803], [3.738, 6.014, 6.315], [5.057, 3.62, 8.066], [6.912, 4.194, 10.217], [7.717, 6.801, 5.836], [5.443, 2.107, 5.973], [2.614, 6.814, 5.482], [1.752, 9.341, 5.948], [2.326, 7.13, 10.103], [5.653, 4.68, 9.129], [9.348, 0.839, 7.291], [1.266, 7.563, 7.674], [9.664, 8.762, 10.58], [9.539, 5.99, 7.28], [3.376, 6.123, 7.9], [4.092, 8.133, 16.117], [10.215, 4.802, 12.141], [9.103, 8.836, 6.421], [5.97, 10.492, 11.195], [0.498, 1.71, 9.363], [10.342, 3.314, 7.32], [0.199, 3.431, 11.405], [7.435, 2.61, 11.04], [9.23, 7.217, 6.235], [3.858, 1.647, 11.868], [6.15, 5.606, 14.231], [4.61, 5.184, 10.22], [9.111, 4.735, 9.317], [10.209, 2.022, 10.732], [4.172, 0.146, 9.277], [1.982, 6.758, 11.646], [7.861, 2.756, 12.544], [8.685, 5.261, 11.776], [0.505, 6.094, 11.624], [8.143, 5.537, 10.304], [7.96, 9.428, 8.515], [10.376, 0.868, 11.849], [7.277, 9.551, 11.141], [6.523, 4.466, 6.024], [3.907, 4.44, 5.887], [3.986, 0.092, 6.132], [8.19, 8.731, 10.013], [1.427, 7.761, 6.058], [8.323, 10.082, 7.089], [9.215, 10.171, 16.4], [2.964, 5.564, 12.149], [5.176, 6.732, 6.124], [1.083, 5.178, 8.711], [6.45, 5.825, 8.242], [5.37, 0.556, 8.272], [7.068, 1.308, 19.421], [1.979, 5.832, 19.76], [7.23, 4.25, 21.754], [7.438, 2.895, 18.198], [5.002, 9.334, 17.506], [0.263, 6.248, 17.475], [7.231, 8.031, 23.133], [0.235, 6.785, 21.551], [3.73, 4.256, 21.763], [5.481, 5.367, 22.037], [3.728, 8.034, 23.139], [8.996, 5.611, 19.964], [5.481, 0.123, 22.046], [0.23, 4.255, 21.763], [8.98, 1.486, 23.526], [0.112, 7.46, 15.036], [1.979, 1.49, 23.533], [3.73, 2.786, 23.157], [5.48, 1.488, 23.523], [0.513, 5.431, 15.524], [7.328, 6.75, 19.341], [1.985, 0.337, 19.904], [1.98, 9.183, 23.57], [1.98, 3.935, 23.576], [8.995, 0.775, 19.84], [2.391, 6.239, 15.087], [8.977, 3.931, 23.575], [0.233, 9.509, 21.753], [3.723, 1.537, 21.57], [3.27, 8.531, 18.673], [1.979, 6.74, 23.516], [7.5, 1.931, 15.408], [7.229, 1.533, 21.568], [-0.142, 3.57, 18.697], [5.688, 7.856, 18.774], [7.281, 5.359, 17.927], [2.082, 2.84, 19.69], [8.597, 3.202, 14.503], [8.26, 8.956, 13.774], [3.718, 6.785, 21.553], [9.868, 8.246, 16.833], [0.232, 8.033, 23.138], [5.482, 9.178, 23.565], [1.98, 0.128, 22.051], [7.23, 9.505, 21.747], [0.832, 1.052, 17.645], [1.648, 4.061, 16.388], [3.729, 9.51, 21.753], [0.092, 6.86, 19.421], [0.23, 2.786, 23.158], [3.75, 1.598, 19.384], [8.982, 6.736, 23.505], [0.312, 1.735, 19.426], [8.98, 5.366, 22.037], [1.98, 5.373, 22.042], [3.878, 6.9, 19.446], [3.672, 0.32, 17.749], [5.483, 3.932, 23.576], [5.489, 5.333, 12.757], [0.543, 8.648, 18.821], [5.478, 6.738, 23.504], [0.232, 1.538, 21.57], [7.23, 2.784, 23.154], [3.864, 3.142, 17.945], [5.364, 0.229, 19.965], [8.979, 9.176, 23.563], [3.778, 5.659, 17.835], [5.635, 4.083, 18.333], [8.982, 0.122, 22.046], [5.476, 5.482, 19.878], [7.229, 6.779, 21.549], [2.093, 4.236, 18.224], [2.592, 1.606, 12.812], [8.802, 4.154, 17.848], [7.506, 0.335, 16.165], [4.996, 0.54, 12.405], [8.793, 7.816, 18.665], [1.274, 9.355, 16.511], [7.51, 4.826, 14.336], [9.363, 4.247, 16.124], [3.921, 6.271, 16.056], [5.515, 2.724, 19.752], [0.923, 1.315, 13.327], [0.864, 10.161, 14.147], [5.219, 5.16, 15.495], [6.646, 0.174, 17.797], [0.305, 0.518, 15.923], [10.072, 8.972, 12.7], [-0.091, 1.968, 14.715], [1.918, 9.824, 18.244], [2.214, 8.404, 14.779], [8.106, 7.648, 16.107]]}, "run_times": ["melt and quench of 2 cells with the learned potential PET-MAD, 64 runs (164 atoms): 2,656 to 9,174 s each on 4 vCPUs (AMD EPYC, Intel Xeon).", "r²SCAN relaxation, 128 runs (164 atoms): 116 to 869 s each on 16 vCPUs (AMD EPYC, Intel Xeon).", "HSE06 single point, 4 runs (164 atoms): 796 to 1,583 s each on 16 vCPUs (Intel Xeon)."]}